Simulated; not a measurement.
{"formula": "AlTaO4", "space_group": "C2/m", "property": "core-level binding energy in X-ray photoemission", "of": {"line": "O 1s"}, "method": {"name": "HSE06 without the valence electrons' spin–orbit coupling, with a core electron taken out of one atom in a supercell of 72 atoms, and the valence electrons relaxed (ΔSCF)", "program": "dft", "known_error": "In our tests without moments, this calculation in HSE06 missed 25 measured lines of B to Ti by 0.45 eV on average, mostly on the low side."}, "notes": ["The hole leaves the supercell charged. The DFT code adds 0.59 eV for its periodic images, with the electrons' permittivity of 3.4 to 3.8 that it gives in r²SCAN.", "Counted from the valence band's top, an energy tells as much of that top as of the atom's charge, and a spectrum that is counted from the Fermi level would lie higher.", "The sites of O are numbered as the structure lists them, and a value without a site is the mean over its atoms.", "The energies are the calculation's own, with no measured line to set their scale. In the supercell, the DFT code's search for a lower state of the electrons was off. Satellites, vibrations and surfaces are left out.", "The remaining notes are on the crystal's structure and ground state.", "A real form can lie above another if it is made at high pressure or temperature. DFT can also misrank two forms, as r²SCAN puts rutile above anatase, and hcp Co above bcc.", "In a wide-gap oxide of Ti, V, Nb, Ta, Mo or W, the gap in r²SCAN is typically 0 to 15% below the measured edge of absorption, by our tests."], "values": {"binding_energy_from_the_valence_band_top_eV": 526.79, "binding_energy_from_the_valence_band_top_by_site_eV": {"O1": 526.88, "O2": 526.47, "O3": 526.77, "O4": 527.07}, "counted_from": "the valence band's top"}, "structure": {"cell": {"a": 12.13, "b": 3.778, "c": 6.457, "beta": 107.69}, "sites": [["Al", "4i", 0.201, 0, 0.3208], ["Ta", "4i", 0.1057, 0, 0.7335], ["O", "4i", 0.0576, 0, 0.3646], ["O", "4i", 0.1414, 0, 0.0261], ["O", "4i", 0.2623, 0, 0.642], ["O", "4i", 0.3585, 0, 0.2975]], "relaxed_in": "r²SCAN", "starting_structure": "a measured one from the Crystallography Open Database"}, "ground_state": {"method": "r²SCAN", "program": "dft", "energy_above_hull_meV_per_atom": 7, "magnetic_order": "none"}, "notes_on_the_results": {"notes": ["The same calculation in plain r²SCAN gives a mean of 528.22 eV. Part of that difference is the core's own, and alike in all of the element's crystals.", "The remaining notes are on the crystal's structure and ground state.", "The crystal lies 7 meV per atom above another structure of this formula, a measured one (COD 9004254) in space group Pbcn."]}, "run_times": {"this_property": ["HSE06 single point (12 atoms, 60 k-points): 86 s on 16 vCPUs (Intel Xeon).", "r²SCAN DFPT permittivity and Born charges with their ground state (12 atoms, 72 k-points, 288-point k-mesh for the field's response in a reduced basis): 2.4 min on 16 vCPUs (Intel Xeon).", "pydefect, image-charge correction: 2 s on 4 vCPUs (Intel Xeon).", "HSE06 ΔSCF core-level binding energy from a ground state and a spin-polarised core-hole run, 4 runs (72 atoms, 9 k-points): 16 to 28 min each on 16 vCPUs, summing to 86 min.", "r²SCAN single point (12 atoms, 54 k-points): 14 s on 4 vCPUs (Intel Xeon).", "r²SCAN ΔSCF core-level binding energy from a ground state and a spin-polarised core-hole run, 4 runs (72 atoms, 9 k-points): 43 s to 2.0 min each on 16 vCPUs, summing to 5.0 min.", "Together these used 25 vCPU-hours."]}}